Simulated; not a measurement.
{"formula": "Ca5(AsO4)3F", "space_group": "P-1", "property": "band gap under pressure", "method": {"name": "r²SCAN, from cells of slightly less and more volume with the shape and atoms relaxed, at 0 K", "program": "dft", "known_error": "In our tests of r²SCAN on nine mostly stiff crystals without moments, the gap's dE/d ln V was on average 1.0 eV from the measured one and its dE/dP 7 meV per GPa, though a soft crystal's error per GPa can be many times that."}, "notes": ["The remaining notes are on the crystal's structure and ground state.", "The gap in r²SCAN is typically 20 to 30% too narrow, by our tests."], "values": {"gap_slope_with_pressure_meV_per_GPa": 46.2, "gap_slope_with_log_volume_eV": -3.67, "least_direct_gap_slope_with_log_volume_eV": -3.25, "hydrostatic_bulk_modulus_GPa": 79.4}, "structure": {"cell": {"a": 6.98, "b": 9.558, "c": 9.653, "alpha": 60.55, "beta": 88.09, "gamma": 89}, "sites": [["Ca", "2i", 0.0022, 0.311, 0.3455], ["Ca", "2i", 0.2328, 0.749, 0.2477], ["Ca", "2i", 0.2442, 0.0077, 0.7556], ["Ca", "2i", 0.2665, 0.228, 1.006], ["Ca", "2i", 0.4958, 0.3563, 0.3006], ["As", "2i", 0.2258, 0.6283, 0.9735], ["As", "2i", 0.2631, 0.3891, 0.6303], ["As", "2i", 0.2632, 0.9737, 0.3959], ["O", "2i", 0.0509, 0.7679, 0.8981], ["O", "2i", 0.0515, 0.903, 0.3746], ["O", "2i", 0.0981, 0.2774, 0.7727], ["O", "2i", 0.2188, 0.5186, 0.879], ["O", "2i", 0.2161, 0.5191, 0.1737], ["O", "2i", 0.2116, 0.5877, 0.5324], ["O", "2i", 0.2575, 0.1745, 0.3125], ["O", "2i", 0.2789, 0.3125, 0.5065], ["O", "2i", 0.2956, 0.8757, 0.595], ["O", "2i", 0.4271, 0.9248, 0.2954], ["O", "2i", 0.4364, 0.7278, 0.9141], ["O", "2i", 0.4625, 0.3695, 0.7343], ["F", "2i", 0.2556, 0.9821, 0.0063]], "relaxed_in": "r²SCAN", "starting_structure": "a measured one from the Crystallography Open Database"}, "ground_state": {"method": "r²SCAN", "program": "dft", "energy_above_hull_meV_per_atom": 0, "band_gap_eV": 5.06, "magnetic_order": "none"}, "notes_on_the_results": {"notes": ["With 2% less and more volume (steps of 0.02 in ln V), and the shape and atoms relaxed, the pressure changes by +1.70 and −1.47 GPa, which is a bulk modulus of 79.4 GPa. Each 1% of volume changes a by 0.21%, b by 0.45% and c by 0.38%, and the angles too.", "The r²SCAN gap changes by +74 meV when squeezed and by −73 meV when stretched, so dE/d ln V is −3.67 eV and dE/dP is 46.2 meV per GPa.", "The least direct gap changes by +67 meV when squeezed and by −63 meV when stretched, so its dE/d ln V is −3.25 eV and its dE/dP is 41.0 meV per GPa."]}, "run_times": {"this_property": ["r²SCAN relaxation in a fixed cell, 11 runs (42 atoms, 80 k-points): from 44 s (2 steps) to 93 s (5 steps) on 16 vCPUs (AMD EPYC), summing to 13 min.", "r²SCAN single point with band energies, 3 runs (42 atoms, 24 k-points): from 18 s (bands at 56 k-points) to 38 s (bands at 65 k-points) on 16 vCPUs (AMD EPYC), summing to 82 s.", "Together these used 3.8 vCPU-hours."]}}